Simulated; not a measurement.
{"material": "A free film of polar orthorhombic (Pca2₁) Hf0.5Zr0.5O2 with (001) faces, 6 layers of cations thick, at its crystal's own lattice, with 2 × (F⁻ added on the polarisation's positive face and O replaced by F on its negative one) in the cell", "series": ["A free film of polar orthorhombic (Pca2₁) Hf0.5Zr0.5O2 with (001) faces, 6 layers of cations thick, at its crystal's own lattice. What changes is what cancels the polarisation's bound charge.", "A free film of polar orthorhombic (Pca2₁) Hf0.5Zr0.5O2 with (001) faces, 6 layers of cations thick, at its crystal's own lattice, with n × (F⁻ added on the polarisation's positive face and O replaced by F on its negative one) in the cell. What changes is the number n.", "A free film of a compound in the phase polar orthorhombic (Pca2₁) with (001) faces, 6 layers of cations thick, at its crystal's own lattice, with 2 × (F⁻ added on the polarisation's positive face and O replaced by F on its negative one) in the cell. What changes is the compound."], "method": "Plane-wave PAW DFT in VASP 6.6.1, with static nuclei and a 600 eV cutoff, on a neutral periodic film of Zr6Hf6O22F4 with 14 Å of vacuum and a dipole correction. It was cut from the crystal's r²SCAN+rVV10 structure (indexed on a cell of 5.249, 5.038 and 5.061 Å at 90.0°, 90.0° and 90.0°), with a face of 5.038 × 5.249 Å at 90.0°. Hf and Zr fill alternate planes, which cross the film. Energies are on a 2×2 k-mesh that is shifted off Γ. Levels are on a 2×2 one with Γ, which can miss a band's edge, and so are HSE06's energies, as differences from r²SCAN+rVV10's. One-shot HSE06 is HSE06's energy and levels on r²SCAN+rVV10's orbitals, without self-consistency. There is no vibrational energy, substrate or electrode. The learned potential PET-MAD, with an electrostatic term of ours, relaxed 858 arrangements of a face on 1 cut of the crystal, with the inside held, and then 66 whole films. With its steps, r²SCAN+rVV10 relaxed 4 structures, and this is the lowest. The others ended +0.00, +0.08 and +0.15 eV from it. One that only DFT keeps may have little or no barrier against leaving its phase. No larger cell was searched, and no other phase unless the film fell into it. Every atom was free, with no symmetry. The other functionals' values are single points on that structure and on its crystal's. By our own marks, a film keeps its phase if at most a twentieth of its middle layers' bonds break, as few are new, and as vectors they lie within 0.35 Å of the crystal's on average. A bond that moves by over 1.2 Å counts as broken.", "known_errors": ["We have no measured energy for this sort of ending.", "The crystals' ionisation energies in HSE06, one-shot or self-consistent, against 9 from photoemission on oxides and GaN: 7% off on average (our mark is 10%), and 3 are too large in size; the changes between them are 71% off (mark 50%), and 24 of 27 go the right way. This missed our marks.", "A search with twice the effort, from another seed, found a lower form, by over 0.02 J/m², in 3 of 34 films with an ending or moved ions that keep their phase. The largest gain was 0.09 J/m², or 8% of their mean surface energy.", "The records give the forms so found, but a film with no such start may have missed as much.", "In PBEsol, Quantum ESPRESSO's energies for each area differ from VASP's by 1.1% on average, in 82 of our bare films.", "On average over the 306 of our bare Hf0.5Zr0.5O2 films that had both, one-shot HSE06 differs from self-consistent HSE06 by 0.2% in the energy for each area, +0.05 eV (+0.6%) in the ionisation energy and +0.13 eV (+2.4%) in the gap."], "doubts": ["Some of these results are doubtful; see the notes after them."], "thickness_at_the_crystal's_density_nm": 1.52, "r²SCAN+rVV10_phase": "Of the 42 bonds that its middle has as cut, it has broken 6, and it has made 3 new. As vectors they lie 0.53 Å from the crystal's. The coordination there is 6.7. So it has left its phase, as it was cut. Of the compound's crystals that we calculated, each turned and strained to fit, the nearest to its middle is monoclinic (P2₁/c), with the atoms a root-mean-square 0.03 Å off, and the next is polar orthorhombic (Pca2₁), at 0.43 Å.", "energies": {"about": "The film's energy over that of its crystal and the gases, for the area of its two faces, so it's their mean. The cell takes up 4 HF and gives off 2 H2O, as free molecules at 0 K.", "excess_energy_J_per_m2": {"r²SCAN+rVV10": -0.024, "r²SCAN": -0.262, "PBEsol": -0.188, "LDA": -0.111, "one-shot HSE06": -0.293, "HSE06": -0.296}, "the_compound's_usual_phase": "monoclinic (P2₁/c)", "the_film's_energy_over_that_phase's_crystal_and_the_gases_meV_per_cation": {"r²SCAN+rVV10": 32.7, "r²SCAN": -16.7, "PBEsol": 3.9, "LDA": 13.4, "one-shot HSE06": -13.9, "HSE06": -14.4}, "its_own_crystal's_part_of_that_meV_per_cation": {"r²SCAN+rVV10": 39.3, "r²SCAN": 55.3, "PBEsol": 55.8, "LDA": 43.9, "one-shot HSE06": 66.7, "HSE06": 67.1}, "energy_of_the_change_from_the_bare_film_eV": {"for": "each pair of charges", "r²SCAN+rVV10": -2.976, "r²SCAN": -2.864, "PBEsol": -2.646, "LDA": -3.04, "one-shot HSE06": -2.649, "HSE06": -2.65, "methods_agree_on_the_sign": "yes"}}, "r²SCAN+rVV10_stress": {"about": "The film's stress beyond its crystal's, as the mean of its two faces. It's positive where a face would shrink, and x is along the cell's first axis.", "excess_stress_N_per_m": {"xx": -0.52, "yy": 0.96, "xy": -0.99}}, "r²SCAN+rVV10_polarisation": {"the_crystal's_bound_charge_by_formal_charges": "0.91 e on each face of the cell (55 μC/cm²), positive on the bottom", "opposite_charge_of_the_moved_ions_e": 2}, "levels_eV": {"the_top's_vacuum_over_the_bottom's": {"r²SCAN+rVV10": -0.01, "r²SCAN": -0.01, "PBEsol": -0.01, "LDA": -0.01, "HSE06": -0.01}, "about_the_edges": "Against the vacuum beside each face. The film's own edges are its last filled and first empty levels, wherever in the film they lie.", "the_film's_own_edges": {"r²SCAN+rVV10": {"top": {"ionisation_energy": 7.64, "electron_affinity": 3.33}, "bottom": {"ionisation_energy": 7.64, "electron_affinity": 3.33}, "gap": 4.31}, "one-shot HSE06": {"top": {"ionisation_energy": 8.39, "electron_affinity": 2.87}, "bottom": {"ionisation_energy": 8.4, "electron_affinity": 2.88}, "gap": 5.52}, "HSE06": {"top": {"ionisation_energy": 8.38, "electron_affinity": 2.98}, "bottom": {"ionisation_energy": 8.39, "electron_affinity": 2.98}, "gap": 5.41}}}, "r²SCAN+rVV10_structure": {"about": "Coordinations are Hoppe's effective ones, with their weighted bond lengths. An anion's charge is Bader's, with its hydrogens'. A face's anions are those down to 1.2 Å under its outer layer of cations.", "space_group_within_0.05_A": "P-1", "its_cut_leaves_two_like_faces": false, "the_crystal": {"coordination": 6.8, "bond_A": 2.139, "bader_charge_e": 2.67, "anions": ["4 O on 3 cations at 2.11 Å, -1.33 e", "4 O on 4 cations at 2.18 Å, -1.34 e"]}, "layers_of_cations_from_the_top": {"coordination": [5.9, 6.7, 6.7, 6.7, 6.7, 5.9], "bond_A": [2.084, 2.133, 2.133, 2.133, 2.133, 2.084], "bader_charge_e": [2.68, 2.66, 2.66, 2.66, 2.66, 2.68]}, "spacings_between_them_A": [2.592, 2.598, 2.608, 2.599, 2.592], "their_changes_from_the_crystal's_percent": [2.4, 2.7, 3.1, 2.7, 2.4], "each_face's_anions_and_any_foreign_ones_inside": {"top": ["2 F on 2 cations at 2.14 Å, -0.75 e", "1 O on 2 cations at 1.96 Å, -1.23 e", "1 O on 3 cations at 2.10 Å, -1.31 e"], "bottom": ["2 F on 2 cations at 2.14 Å, -0.75 e", "1 O on 2 cations at 1.96 Å, -1.23 e", "1 O on 3 cations at 2.10 Å, -1.31 e"]}, "cell_A": [[5.038, 0.0, 0.0], [-0.002, 5.249, 0.0], [0.0, 0.0, 29.6]], "fractional_positions": {"F": "0.3303 0.7805 0.7642; 0.2614 0.2921 0.7586; 0.7297 0.7129 0.2414; 0.6617 0.2247 0.2358", "O": "0.8530 0.8628 0.7327; 0.7418 0.3528 0.7068; 0.3889 0.7697 0.6785; 0.2913 0.2433 0.6719; 0.9452 0.6589 0.6470; 0.8139 0.1563 0.6173; 0.4695 0.7463 0.5913; 0.3661 0.2615 0.5844; 0.0196 0.8523 0.5587; 0.8904 0.3504 0.5297; 0.5486 0.7654 0.5034; 0.4439 0.2401 0.4967; 0.1022 0.6552 0.4704; 0.9729 0.1533 0.4413; 0.6263 0.7441 0.4157; 0.5229 0.2593 0.4088; 0.1786 0.8493 0.3827; 0.0471 0.3469 0.3531; 0.7011 0.7623 0.3281; 0.6034 0.2359 0.3215; 0.2504 0.6527 0.2933; 0.1389 0.1427 0.2674", "Hf": "0.5139 0.0430 0.7237; 0.1625 0.9654 0.6245; 0.6708 0.0447 0.5511; 0.3217 0.9610 0.4490; 0.8299 0.0402 0.3755; 0.4783 0.9626 0.2764", "Zr": "0.0703 0.5716 0.7152; 0.5965 0.4625 0.6392; 0.2395 0.5459 0.5371; 0.7530 0.4599 0.4630; 0.3958 0.5430 0.3608; 0.9218 0.4342 0.2848"}}, "notes_on_the_results": {"doubts": ["This film has left the phase that it was cut from, so its values are those of what it became, and its energy for each area isn't that phase's surface energy. ", "The bare film leaves this phase, so the energy of the change from it includes that, and is only rough. "]}, "run_times": ["a crystal's r²SCAN+rVV10 relaxation in VASP, with steps from PET-MAD, 6 runs (12 to 24 atoms): 219 to 776 s each on 16 vCPUs (AMD EPYC, Intel Xeon).", "a search of the faces with the learned potential PET-MAD, 5 runs (36 to 38 atoms): 220 to 459 s each on 16 vCPUs (AMD EPYC, Intel Xeon).", "a film's r²SCAN+rVV10 relaxation in VASP, with steps from PET-MAD, 16 runs (36 to 38 atoms): 685 to 4,354 s each on 16 vCPUs (AMD EPYC, Intel Xeon).", "relaxations with the learned potential PET-MAD, 3 runs (36 to 38 atoms): 44 to 91 s each on 8 vCPUs (AMD EPYC, Intel Xeon).", "a film's single points in VASP, in r²SCAN+rVV10, r²SCAN, PBEsol and the LDA, with Bader's charges by critic2, 2 runs (36 to 38 atoms): 469 to 699 s each on 16 vCPUs (AMD EPYC, Intel Xeon).", "a film's one-shot HSE06 single point in VASP, after one in r²SCAN+rVV10, 2 runs (36 to 38 atoms): 390 to 428 s each on 16 vCPUs (AMD EPYC, Intel Xeon).", "a film's HSE06 single point in VASP, after one in r²SCAN+rVV10, 2 runs (36 to 38 atoms): 2,094 to 3,704 s each on 32 vCPUs (AMD EPYC).", "a crystal's single points in VASP, in r²SCAN+rVV10, r²SCAN, PBEsol and the LDA, with Bader's charges by critic2 (12 atoms): 192 s on 8 vCPUs (AMD EPYC).", "a crystal's one-shot HSE06 single point in VASP, after one in r²SCAN+rVV10, 3 runs (12 atoms): 125 to 210 s each on 8 vCPUs (AMD EPYC).", "a crystal's HSE06 single point in VASP, after one in r²SCAN+rVV10 (12 atoms): 576 s on 16 vCPUs (Intel Xeon).", "a crystal's single points in VASP, in r²SCAN+rVV10, r²SCAN, PBEsol and the LDA, with Bader's charges by critic2, 2 runs (12 atoms): 215 to 322 s each on 16 vCPUs (AMD EPYC).", "a crystal's HSE06 single point in VASP, after one in r²SCAN+rVV10, 2 runs (12 atoms): 929 to 1,308 s each on 32 vCPUs (AMD EPYC).", "a molecule's r²SCAN+rVV10 relaxation in VASP, and its single points in the other functionals, 2 runs (2 to 3 atoms): 457 to 496 s each on 16 vCPUs (AMD EPYC)."]}